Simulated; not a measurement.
{"formula": "Y4Ta2Al3C3", "space_group": "C2/c", "property": "orbital make-up of the electronic states", "method": {"name": "r²SCAN, with Löwdin's projections of the states", "program": "our DFT code", "known_error": "In our tests on 61 crystals, our DFT code and VASP agreed within 0.05 eV on a centre and 1 point on a share nine times in ten, but another choice of orbitals often changes a share by 10 to 60% of itself, and typically moves a centre by 0.1 eV, or by 0.3 for an early metal's d and 0.7 for a metal's p."}, "notes": ["Our DFT code projects the states on free atoms' orbitals, made orthogonal by Löwdin's method, and our own script averages over energy, so counts and shares are approximate.", "A shell's centre is the mean energy of the middle 80% of its filled states, over all its element's atoms, and its marks are the means around their 10% and 90% points. Its count includes its share of the bonds, so a formally empty shell has one too.", "Energies are from the Fermi level, and states are counted down to −17 eV. A shell may have gaps between its marks, so its centre is a mean and needn't be a level. Weight in a distant band can pull a mark far out, and the centre too.", "Densities of states are of both spins, and are converged to about 5%, except beside narrow peaks and in dips. Those at the Fermi level are averaged over about 0.1 eV, so beside a steep edge they take in its tail.", "The rest of the states lies in shells that aren't named, such as most elements' outer s, or in no orbital, as between the atoms. Most metals' empty p shells aren't projected on, so their neighbours' counts and shares take in part of that weight.", "The d shell of Y is wide enough to take in part of the neighbours' states, so its weight in the filled states and at the Fermi level can be too high.", "These states are calculated without spin–orbit coupling, which would split Ta 5d."], "structure": {"cell": {"a": 10.349, "b": 6.007, "c": 14.76, "beta": 104.24}, "sites": [["Y", "8f", 0.1181, 0.0734, 0.1009], ["Y", "8f", 0.2096, 0.0901, 0.3992], ["Ta", "8f", 0.064, 0.4108, 0.9269], ["Al", "4e", 0, 0.8346, 0.25], ["Al", "8f", 0.1254, 0.4589, 0.2478], ["C", "4c", 0.25, 0.25, 0], ["C", "8f", 0.0731, 0.2805, 0.4999]], "relaxed_in": "r²SCAN", "starting_structure": "a calculated one from the Open Quantum Materials Database"}, "values": {"filled_shells": {"Y 4d": {"electrons_per_atom": 2.0, "centre_eV": -2.31, "lower_mark_eV": null, "upper_mark_eV": -0.5}, "Ta 5d": {"electrons_per_atom": 3.7, "centre_eV": -2.77, "lower_mark_eV": null, "upper_mark_eV": -0.7}, "Al 3p": {"electrons_per_atom": 2.3, "centre_eV": -2.23, "lower_mark_eV": -5.7, "upper_mark_eV": -0.6}, "C 2p": {"electrons_per_atom": 3.3, "centre_eV": -2.98, "lower_mark_eV": -4.3, "upper_mark_eV": -1.7}}, "states_at_the_fermi_level_per_eV_per_atom": 0.33, "mean_states_per_eV_per_atom_in_ranges_from_the_fermi_level": {"−1.5 to 0 eV": 0.5, "−0.3 to 0 eV": 0.31, "0 to 0.3 eV": 0.38, "0 to 1.5 eV": 0.38}, "shares_at_the_fermi_level_percent": {"Y 4d": 43, "Ta 5d": 25, "Al 3p": 18, "C 2p": 7, "the rest": 7}, "states_at_the_fermi_level_per_eV_per_atom_of_its_element": {"Y 4d": 0.43, "Ta 5d": 0.49, "Al 3p": 0.24, "C 2p": 0.094}}, "ground_state": {"method": "r²SCAN", "program": "our DFT code", "energy_above_hull_meV_per_atom": 70, "magnetic_order": "none"}, "notes_on_the_results": {"notes": ["Part of Y 4d lies far down, among the s bands, which pull its lower mark down to −7.3 eV, so that isn't given as a value.", "Part of Ta 5d lies far down, among the s bands, which pull its lower mark down to −7.3 eV, so that isn't given as a value.", "Within 1.5 eV of the Fermi level the density of states, per eV and atom and averaged over about 0.1 eV, is highest (0.93) at −0.95 eV. It stays above half of that from −1.18 to −0.53 eV. Within 1.5 eV of the Fermi level it is lowest (0.28) at −1.40 eV."]}, "run_times": {"this_property": ["Our DFT code, r²SCAN single point with density of states (24 atoms, 7×7×7 k-mesh, 13×13×13 k-mesh for the density of states): 18 min on 16 vCPUs (Intel Xeon)."]}}